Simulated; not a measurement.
{"formula": "TaVMn", "space_group": "Imma", "property": "relaxed structure and formation energy", "method": {"name": "r²SCAN", "program": "dft", "known_error": "On magnetic metals in our tests, it missed measured formation enthalpies by 0.08 eV per atom and volumes by 2% on average. Its competing phases and elements may have used any of our builds. Put on one zero, their energies agreed within 0.13 meV per atom in nine of ten, but about one magnetic run in fifty ended in another state."}, "notes": ["A learned potential took the relaxation's first steps, and DFT finished it. No distortion of lower symmetry was looked for, except any that an order of spins or orbitals brings, so the crystal may be unstable against one.", "The values with spin–orbit coupling rest on a further run, with no atom moved and the spins started along c. All the others leave it out.", "The hull is built from a list of measured and predicted phases of these elements, in the same method. Most of those were relaxed by a learned potential and then loosely by DFT, which in a few left the potential's cell as it was.", "In our tests the cohesive energies of 22 transition metals missed by 0.4 eV per atom on average, and a compound carries its elements' errors in proportion.", "The states at the Fermi level are averaged over about 0.1 eV.", "The formation energy is relative to bcc Ta, bcc V and antiferromagnetic δ-Mn (lower in r²SCAN than its usual form).", "Our list of phases has no other structure of this formula, so none was compared.", "r²SCAN can give a metal moments that are too large, or that the real one lacks, and can choose the wrong order."], "caution": "Some of these results are doubtful; see the notes after them.", "structure": {"cell": {"a": 4.933, "b": 5.023, "c": 6.89}, "sites": [["Ta", "4e", 0, 0.25, 0.6269], ["V", "4c", 0.25, 0.25, 0.25], ["Mn", "4a", 0, 0, 0]], "relaxed_in": "r²SCAN", "before_relaxation": {"source": "a calculated one from the Alexandria database", "space_group": "Imma", "cell": {"a": 4.959, "b": 5.002, "c": 6.861}, "sites": [["Ta", "4e", 0, 0.25, 0.628], ["V", "4c", 0.25, 0.25, 0.25], ["Mn", "4a", 0, 0, 0]]}}, "values": {"formation_energy_eV_per_atom": -0.171, "energy_above_hull_meV_per_atom": 5, "cohesive_energy_eV_per_atom": 5.46, "band_gap_eV": 0.0, "states_at_fermi_level_per_eV_per_atom": 0.51, "unenhanced_sommerfeld_coefficient_mJ_per_K2_per_mol_of_atoms": 1.21, "density_g_per_cm3": 11.16, "volume_Å3_per_atom": 14.23, "magnetic_order": "antiferromagnetic", "kind_of_order_is_decided_in_this_method": true, "net_moment_μB_per_formula_unit": 0.0, "formation_energy_with_spin_orbit_eV_per_atom": -0.175, "band_gap_with_spin_orbit_eV": 0.0, "states_at_fermi_level_with_spin_orbit_per_eV_per_atom": 0.52, "dimensions_of_bonding": 3, "is_polar": false, "nearest_neighbours_Å": {"V–Mn": 2.46, "Ta–Mn": 2.86}, "neighbours": {"Ta": "6 Mn (2 at 2.86 and 4 at 2.90 Å), 6 V (2 at 2.88 and 4 at 2.92 Å) and 4 Ta (2 at 2.99 and 2 at 3.06 Å)", "V": "4 Mn at 2.46 Å, 2 V at 2.47 Å and 6 Ta (2 at 2.88 and 4 at 2.92 Å) [icosahedron]", "Mn": "4 V at 2.46 Å, 2 Mn at 2.51 Å and 6 Ta (2 at 2.86 and 4 at 2.90 Å) [icosahedron]"}, "lowest_mixture_of_other_formulas": [{"formula": "Ta2V3Mn", "space_group": "R-3m", "share_of_atoms": 0.5, "formation_energy_eV_per_atom": -0.191, "structure_is_from": "the Materials Project"}, {"formula": "TaMn", "space_group": "Pm-3m", "share_of_atoms": 0.333, "formation_energy_eV_per_atom": -0.131, "structure_is_by_analogy": true}, {"formula": "VMn", "space_group": "Pm-3m", "share_of_atoms": 0.167, "formation_energy_eV_per_atom": -0.224, "structure_is_from": "the Materials Project"}], "energy_above_that_mixture_meV_per_atom": 5}, "notes_on_the_results": {"notes": ["The relaxed crystal is itself among the listed phases, one from Alexandria.", "In its magnetic order, a distortion strains the crystal by up to 0.3%, which is averaged out in the structure that is given."]}, "run_times": {"relaxation_and_ground_state": ["The learned potential PET-OMat, first guess at the structure, which DFT may not use (6 atoms): 11 s on 4 vCPUs (AMD EPYC).", "r²SCAN single point, 4 runs (6 atoms, spin-polarised): from 27 s (5×5×5 k-mesh) to 58 s (7×7×7 k-mesh, light settings) on 4 vCPUs (AMD EPYC), summing to 3.0 min.", "r²SCAN relaxation, 3 runs (spin-polarised): from 14 s (6 atoms, 432 k-points, 6 steps) to 34 s (12 atoms, 216 k-points, 7 steps) on 16 vCPUs (AMD EPYC), summing to 72 s.", "r²SCAN single point, 11 runs: from 9 s (6 atoms, 7×7×7 k-mesh, light settings) to 51 s (12 atoms, 192 k-points, spin-polarised, light settings) on 4 vCPUs (AMD EPYC), summing to 4.6 min.", "r²SCAN single point, 10 runs (spin-polarised): from 8 s (12 atoms, 192 k-points, light settings) to 31 s (12 atoms, 500 k-points) on 16 vCPUs (AMD EPYC), summing to 3.0 min.", "r²SCAN single point with band energies (12 atoms, 500 k-points, bands at 346 k-points, spin-polarised): 36 s on 16 vCPUs (AMD EPYC).", "r²SCAN single point with density of states (12 atoms, 108 k-points, 864-point k-mesh for the density of states, spin-polarised): 19 s on 16 vCPUs (AMD EPYC).", "r²SCAN+SOC single point with density of states (12 atoms, 108 k-points, 864-point k-mesh for the density of states): 73 s on 16 vCPUs (AMD EPYC).", "Together these used 2.2 vCPU-hours."]}}